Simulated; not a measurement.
{"series": "Hf(cyclo[CCHCHCHCH])(CH3)2(Cp)* (Cp is cyclopentadienyl, C5H5), on the clean faces of conductors", "what_changes": "the face", "about": "These values are gathered from the members' own records, and the series may have further members that aren't given here. A pair of members is compared in the methods that have both. The methods disagree on it if two put it in opposite orders, each by more than any stated margin, and it's otherwise too close to tell if one is within that margin. Signs are counted likewise. A percentage is null where the mean size is within the margin. Agreement between methods doesn't show that they're right.", "quantities": [{"quantity": "the energy of Hf(solid) + 12 CH4(g) → Hf(cyclo[CCHCHCHCH])(CH3)2(Cp)* + 16.5 H2(g), in eV", "methods_and_checks": ["Plane-wave PAW DFT. rev-vdW-DF2 made the structures and vibrations, from starts that learned potentials proposed, and r²SCAN+rVV10, optB88-vdW and RPBE are single points on those structures. optB88-vdW is close kin to rev-vdW-DF2, so their agreement shows little, and RPBE has no dispersion, so it binds large fragments too weakly. A star marks what is adsorbed. Each fragment is alone in its cell on a clean face, where a film that grows is crowded and rough. Energies are electronic, with no zero-point energy unless they say so. Against 9 binding energies of H, O and small molecules on Ru, Rh and Ir, derived from measurements, the mean absolute error was 0.33 eV (29% of the mean size) in rev-vdW-DF2, 0.49 (43%) in r²SCAN+rVV10, 0.33 (29%) in optB88-vdW and 0.29 (25%) in RPBE. In rev-vdW-DF2, all of them were too strong. RPBE's error is mostly that of NH₃ and two alkanes, which it binds too weakly or not at all. In rev-vdW-DF2, 7 differences between them of over 0.2 eV (0.61 on average) were 25% off, and 100% had the right sign. So rev-vdW-DF2 missed our pass mark (0.2 eV and 25%, with differences under 50% off and 85% right in sign). Trends between faces are barely tested. No measured case had a halogen, a precursor or a large ligand, or was on Mo or a compound. In all 26 whole reactions that were checked against tabulated enthalpies (of metal halides, carbonyls and RuO₄), all four methods put the way from the gaseous precursor to the film too far uphill, by a mean 1.6 to 1.9 eV a molecule (47% to 57% of the mean size). Their spread doesn't show this error, and how it's shared among the steps is unknown."], "members": [{"member": "HfN(100)", "rev-vdW-DF2": 8.5, "r²SCAN+rVV10": 9.15, "optB88-vdW": 8.07, "RPBE": 12.64}, {"member": "HfSi(210)", "note": "It has a ring that lies on the slab, and holds its Hf by only one carbon, so it's well on the way to splitting.", "rev-vdW-DF2": 9.36, "r²SCAN+rVV10": 10.6, "optB88-vdW": 9.3, "RPBE": 13.5}], "agreement": {"margin": 0.05, "all methods but RPBE": {"on_each_member's_sign": {"agree": 2, "disagree": 0}, "on_each_pair's_order": {"agree": 1, "disagree": 0}}, "all methods": {"on_each_member's_sign": {"agree": 2, "disagree": 0}, "on_each_pair's_order": {"agree": 1, "disagree": 0}}, "r²SCAN+rVV10 against rev-vdW-DF2": {"on_each_member's_sign": {"agree": 2, "disagree": 0}, "on_each_pair's_order": {"agree": 1, "disagree": 0}, "mean_difference": 0.945, "mean_absolute_difference_as_percent_of_the_mean_size": 10.6, "mean_absolute_difference_in_changes_between_members_as_percent_of_their_mean_size": 68.6}, "optB88-vdW against rev-vdW-DF2": {"on_each_member's_sign": {"agree": 2, "disagree": 0}, "on_each_pair's_order": {"agree": 1, "disagree": 0}, "mean_difference": -0.245, "mean_absolute_difference_as_percent_of_the_mean_size": 2.7, "mean_absolute_difference_in_changes_between_members_as_percent_of_their_mean_size": 43.0}, "RPBE against rev-vdW-DF2": {"on_each_member's_sign": {"agree": 2, "disagree": 0}, "on_each_pair's_order": {"agree": 1, "disagree": 0}, "mean_difference": 4.14, "mean_absolute_difference_as_percent_of_the_mean_size": 46.4, "mean_absolute_difference_in_changes_between_members_as_percent_of_their_mean_size": 0.0}}}]}